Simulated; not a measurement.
{"formula": "Mg4AuZn3", "space_group": "R-3m", "property": "plasma frequency and Fermi velocity", "method": {"name": "r²SCAN", "program": "The DFT code and BoltzTraP2 26.3.1", "known_error": "In our tests on 28 metals, its plasma frequencies missed the measured ones by 13% in the median and were mostly too high, most of all in the magnets Fe and FeSn, at 1.7 and 2.6 times the measured."}, "notes": ["BoltzTraP2 interpolated the bands from 1030 irreducible k-points. The sums over the Fermi surface are at 300 K, without spin–orbit coupling. The plasma frequency is Drude's, unscreened. All electrons are taken to have one mean free path λ, which isn't calculated. Correlations that make electrons heavier are left out."], "structure": {"cell": {"a": 4.612, "c": 22.564}, "sites": [["Mg", "6c", 0, 0, 0.1236], ["Mg", "6c", 0, 0, 0.3737], ["Au", "3a", 0, 0, 0], ["Zn", "3b", 0, 0, 0.5], ["Zn", "6c", 0, 0, 0.2472]], "relaxed_in": "r²SCAN", "starting_structure": "a calculated one from the Alexandria database"}, "values": {"plasma_frequency_eV": 8.09, "rms_fermi_velocity_1e5_m_per_s": 12.4, "resistivity_times_mean_free_path_1e-16_ohm_m2": 9.65, "lowest_plasma_frequency_eV": 7.81, "highest_plasma_frequency_eV": 8.22, "resistivity_times_mean_free_path_along_best_axis_1e-16_ohm_m2": 9.3, "resistivity_times_mean_free_path_along_worst_axis_1e-16_ohm_m2": 10.4}, "ground_state": {"method": "r²SCAN", "program": "dft", "energy_above_hull_meV_per_atom": 78, "magnetic_order": "none"}, "notes_on_the_results": {"notes": ["The plasma frequency is 8.22 eV in the ab plane and 7.81 along c, with a root mean square of 8.09. On their own k-mesh, these sums have 0.28 states per eV and atom at the Fermi level.", "The resistivity times λ is 9.30 × 10⁻¹⁶ Ω m² in the ab plane and 10.4 along c, with a harmonic mean of 9.65."]}, "run_times": {"this_property": ["r²SCAN single point with band energies, 2 runs (8 atoms, 392 k-points): 17 s (bands at 58 k-points) and 27 s (bands at 144 k-points) on 4 vCPUs (Intel Xeon).", "r²SCAN single point with band energies, 5 runs (8 atoms, 392 k-points): from 5 s (bands at 396 k-points) to 24 s (bands at 320 k-points) on 16 vCPUs, summing to 60 s.", "BoltzTraP2, band interpolation and Boltzmann transport, 4 runs (8 atoms, 7 bands): from 11 s (58 irreducible k-points) to 19 s (1,030 irreducible k-points) on 4 vCPUs (AMD EPYC), summing to 53 s.", "Together these used 22 vCPU-minutes."]}}